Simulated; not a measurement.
{"formula": "HfTiC2", "space_group": "P4/mmm", "property": "band gap", "method": {"name": "HSE06, without phonons or spin–orbit coupling", "program": "dft", "known_error": "In our tests HSE06 closed several narrow gaps, of up to 0.3 eV, and an optical one of 0.75 eV. A zero can also be false where the real crystal has a lower symmetry."}, "caution": "The crystal's structure or ground state is in some doubt; see the notes after the results.", "structure": {"cell": {"a": 3.188, "c": 4.489}, "sites": [["Hf", "1a", 0, 0, 0], ["Ti", "1d", 0.5, 0.5, 0.5], ["C", "1b", 0, 0, 0.5], ["C", "1c", 0.5, 0.5, 0]], "relaxed_in": "r²SCAN", "starting_structure": "a calculated one from the Open Quantum Materials Database"}, "values": {"band_gap_eV": 0.0}, "ground_state": {"method": "r²SCAN", "program": "dft", "energy_above_hull_meV_per_atom": 66, "band_gap_eV": 0.0, "band_gap_with_spin_orbit_eV": 0.0, "magnetic_order": "none"}, "notes_on_the_results": {"notes": ["The remaining notes are on the crystal's structure and ground state.", "Another structure of this formula, one from the Materials Project in space group R-3m, lies 19 meV per atom below the crystal."]}, "run_times": {"this_property": ["HSE06 single point with band energies (4 atoms, 432 k-points, bands at 6 k-points): 10 s on 16 vCPUs (AMD EPYC)."]}}